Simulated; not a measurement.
{"formula": "Cr2TcAsO6", "space_group": "P1", "property": "Bader charges", "method": {"name": "r²SCAN+U (U = 1 eV on Cr), with Bader's analysis of the density", "program": "our DFT code", "known_error": "In our tests on over 100 crystals, our DFT code's and VASP's mean charges of an element differed by 0.01 e in the median, and by about 0.3 e at most, in perchlorates, where our DFT code's match a calculation with all the electrons."}, "notes": ["Sites are numbered by element in the order of the structure's list, and are given only where an element's atoms differ by 0.05 e or more.", "A Bader charge is not an oxidation state: in a salt it's usually smaller, and in an alloy it also counts how the atoms share the space.", "Our own script averages the atoms' charges, and gives any maximum of the density on a bond between two like atoms of a non-metal or metalloid to those atoms.", "The remaining notes are on the crystal's structure and ground state.", "r²SCAN+U can choose the wrong magnetic order, or give one to a crystal that really has none."], "caution": "The crystal's structure or ground state is in some doubt; see the notes after the results.", "values": {"mean_charges_e": {"Cr": 1.7, "Tc": 2.01, "As": 1.77, "O": -1.2}, "charges_of_unlike_sites_e": {"Cr1": 1.86, "Cr2": 1.55, "O1": -1.14, "O2": -1.25, "O3": -1.16, "O4": -1.24, "O5": -1.16, "O6": -1.24}, "mean_basin_volumes_Å3": {"Cr": 9.2, "Tc": 10.8, "As": 12.3, "O": 12.1}}, "structure": {"cell": {"a": 4.994, "b": 5.068, "c": 5.796, "alpha": 65.9, "beta": 88.61, "gamma": 60.92}, "sites": [["Cr", "1a", 0, 0, 0], ["Cr", "1a", 0.466, 0.0612, 0.4247], ["Tc", "1a", 0.6729, 0.6501, 0.026], ["As", "1a", 0.2175, 0.5631, 0.6261], ["O", "1a", 0.045, 0.5602, 0.2054], ["O", "1a", 0.2755, 0.815, 0.7603], ["O", "1a", 0.3882, 0.8662, 0.2134], ["O", "1a", 0.595, 0.1356, 0.7615], ["O", "1a", 0.7364, 0.1953, 0.2115], ["O", "1a", 0.9488, 0.4555, 0.7939]], "relaxed_in": "r²SCAN+U (U = 1 eV on Cr)", "starting_structure": "a calculated one from the Alexandria database"}, "ground_state": {"method": "r²SCAN+U", "program": "our DFT code", "energy_above_hull_meV_per_atom": 270, "magnetic_order": "ferrimagnetic"}, "notes_on_the_results": {"notes": ["The remaining notes are on the crystal's structure and ground state.", "The crystal has moments on Tc, which has no U, and in our tests on such compounds the gap in r²SCAN+U was typically a third of HSE06's."]}, "run_times": {"this_property": ["Our DFT code, r²SCAN+U single point with Bader charges (10 atoms, 384 k-points, spin-polarised): 30 s on 16 vCPUs (AMD EPYC)."]}}